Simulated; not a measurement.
{"formula": "Ba2SiP2", "space_group": "P2_1/c", "property": "band gap under pressure", "method": {"name": "r²SCAN+rVV10, from cells of slightly less and more volume with the shape and atoms relaxed, at 0 K", "program": "dft", "known_error": "In our tests of r²SCAN on nine mostly stiff crystals without moments, the gap's dE/d ln V was on average 1.0 eV from the measured one and its dE/dP 7 meV per GPa, though a soft crystal's error per GPa can be many times that."}, "caution": "Some of these results are doubtful; see the notes after them.", "structure": {"cell": {"a": 8.529, "b": 9.501, "c": 7.42, "beta": 106.34}, "sites": [["Ba", "4e", 0.0087, 0.1464, 0.265], ["Ba", "4e", 0.4846, 0.6637, 0.1008], ["Si", "4e", 0.3619, 0.0127, 0.9641], ["P", "4e", 0.2418, 0.5917, 0.6557], ["P", "4e", 0.2467, 0.0941, 0.6794]], "relaxed_in": "r²SCAN+rVV10", "starting_structure": "a guess, made by putting other elements into another crystal's structure, and relaxing or resizing it with learned potentials"}, "values": {"gap_slope_with_pressure_meV_per_GPa": -11.5, "gap_slope_with_log_volume_eV": 0.49, "least_direct_gap_slope_with_log_volume_eV": 0.44, "hydrostatic_bulk_modulus_GPa": 43.1}, "ground_state": {"method": "r²SCAN+rVV10", "program": "dft", "energy_above_hull_meV_per_atom": 0, "band_gap_eV": 0.53, "magnetic_order": "none"}, "notes_on_the_results": {"notes": ["With 2% less and more volume (steps of 0.02 in ln V), and the shape and atoms relaxed, the pressure changes by +0.91 and −0.82 GPa, which is a bulk modulus of 43.1 GPa. Each 1% of volume changes a by 0.36%, b by 0.33% and c by 0.35%, and the angles too.", "The r²SCAN+rVV10 gap changes by −10 meV when squeezed and by +10 meV when stretched, so dE/d ln V is 0.49 eV and dE/dP is −11.5 meV per GPa.", "The least direct gap changes by −9 meV when squeezed and by +9 meV when stretched, so its dE/d ln V is 0.44 eV and its dE/dP is −10.2 meV per GPa.", "A slope of under 1 eV in the volume is within the method's error, so even its sign is unsure.", "The remaining notes are on the crystal's structure and ground state.", "At its size, the gap in r²SCAN+rVV10 is typically 20 to 40% too narrow, by our tests, and can be under half the real one."]}, "run_times": {"this_property": ["r²SCAN+rVV10 relaxation in a fixed cell, 7 runs (20 atoms, 72 k-points): from 14 s (2 steps) to 33 s (4 steps) on 16 vCPUs (AMD EPYC), summing to 3.1 min.", "r²SCAN+rVV10 single point with band energies, 3 runs (20 atoms, 40 k-points, bands at 59 k-points): 17 to 21 s each on 16 vCPUs (AMD EPYC), summing to 59 s.", "Together these used 66 vCPU-minutes."]}}